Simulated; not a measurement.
{"formula": "In2O3", "space_group": "Ia-3", "property": "relaxed structure and ground state", "method": {"name": "PBE+D3", "program": "dft", "in_general": "The crystal is relaxed with density functional theory in a plane-wave PAW code, using PBE+D3, with spin. That is PBE, a GGA functional, with the D3(BJ) correction for dispersion forces. DFT starts from a learned potential's guess (PET-MAD or PET-OMat) where that lies near the starting structure, and from the starting structure too where the guess goes far. A few collinear magnetic orders are tried wherever a moment survives, and the relaxation keeps the starting symmetry unless such an order lowers it. All this is at 0 K, for perfectly ordered crystals, without zero-point energy, spin–orbit coupling or a Hubbard U."}, "values": {"volume_Å3_per_atom": 13.37, "density_g_per_cm3": 6.89, "formation_energy_eV_per_atom": -1.632, "band_gap_eV": 1.03, "least_direct_gap_eV": 1.03, "magnetic_order": "none"}, "structure": {"cell": {"a": 10.228}, "sites": [["In", "8a", 0, 0, 0], ["In", "24d", 0.2838, 0, 0.25], ["O", "48e", 0.0954, 0.1402, 0.6321]], "relaxed_in": "PBE+D3", "starting_structure": "a measured one from the Crystallography Open Database", "before_relaxation": {"space_group": "Ia-3", "cell": {"a": 10.117}, "sites": [["In", "8a", 0, 0, 0], ["In", "24d", 0.2837, 0, 0.25], ["O", "48e", 0.0942, 0.1412, 0.6296]]}}, "measured": ["Measured at an unlisted temperature: a = 10.117 Å (Marezio, Acta Crystallographica, 1966; COD 2310009). The relaxed volume is 3.3% larger. In the measured cell, the relaxed fractional coordinates put every atom within 0.03 Å of its measured place."], "notes_on_the_results": {"notes": ["Relaxed In₂O₃: space group Ia-3, 40 atoms in the primitive cell, 13.37 Å³ per atom, 6.89 g/cm³", "Neighbours: In1 has 6 O at 2.20 Å [InO₆ octahedron, angles 81 to 99°]. In2 has 6 O (2 at 2.15, 2 at 2.22 and 2 at 2.24 Å). O has 4 In at 2.15 to 2.24 Å. The shortest In–In distance is 3.38 Å.", "Formation energy: −1.632 eV per atom, from fcc In (space group Fm-3m, not its usual form) and O₂ molecules.", "Magnetism: no moments survive from a start with parallel spins.", "Band gap (PBE+D3): 1.03 eV, direct, at Γ."]}, "run_times": {"this_calculation": ["The learned potential PET-MAD, first guess at the structure, which DFT may not use (40 atoms): 16 s on 4 vCPUs (Intel Xeon).", "PBE+D3 single point, 2 runs (40 atoms): 35 s (5×5×5 k-mesh) and 57 s (3×3×3 k-mesh, spin-polarised) on 4 vCPUs (AMD EPYC).", "PBE+D3 relaxation (40 atoms, 3×3×3 k-mesh, 5 steps): 14 s on 16 vCPUs (AMD EPYC).", "PBE+D3 single point with band energies (40 atoms, 3×3×3 k-mesh, bands at 25 k-points): 11 s on 16 vCPUs (AMD EPYC).", "PBE+D3 single point with band energies (40 atoms, 3×3×3 k-mesh, bands at 2 k-points): 24 s on 4 vCPUs (AMD EPYC).", "s-dftd3, D3 dispersion energies at several volumes (40 atoms): 1 s on 4 vCPUs (Intel Xeon).", "Together these used 16 vCPU-minutes."]}}